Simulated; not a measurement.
{"formula": "Cs2MnVS4", "space_group": "Fddd", "property": "refractive index and optical absorption", "method": {"name": "r²SCAN+rVV10 by independent particles, moved to HSE06's gap, without excitons, local fields, phonons or spin–orbit coupling", "program": "dft", "known_error": "We have no test on magnets, and in our tests on 54 other crystals with direct gaps over 1.2 eV, it missed the refractive index measured below the gap by 3% on average."}, "notes": ["HSE06 can open a false gap in a magnetic chalcogenide, pnictide or intermetallic compound of V, Cr, Fe, Co or Ni that is really a metal, or make a real gap far too wide: in one of our tests three times the measured one.", "The onsets share the error of HSE06's gap. In our tests on 44 magnetic insulators of 3d metals, HSE06 missed the measured gap, mostly an edge of absorption, by 0.7 eV on average, and was usually too wide.", "Coordinates of k are in the reciprocal axes of the conventional cell.", "The remaining notes are on the crystal's structure and ground state.", "Without a U, the gap in r²SCAN+rVV10 of a compound with moments on an open d shell can be several times too narrow.", "r²SCAN+rVV10 can choose the wrong magnetic order, or give one to a crystal that really has none."], "caution": "Some of these results are doubtful; see the notes after them.", "values": {"refractive_index_at_long_wavelengths": 2.11, "electronic_permittivity": 4.45, "refractive_index_at_589_nm": 2.43, "refractive_index_at_589_nm_by_polarisation": {"along a": 3.0, "along b": 2.1, "along c": 2.08}, "birefringence_at_long_wavelengths": 0.351, "birefringence_at_589_nm": 0.916, "abbe_number": null, "onset_of_direct_absorption_at_1_per_μm_eV": 2.25, "onset_above_band_gap_eV": 0.34, "onset_of_direct_absorption_at_10_per_μm_eV": 2.25, "direct_absorption_at_589_nm_per_μm": 0, "efficiency_of_an_ideal_solar_cell_0.5_μm_thick_by_direct_absorption_percent": 10.3}, "structure": {"origin_choice": 2, "cell": {"a": 5.639, "b": 13.944, "c": 24.38}, "sites": [["Cs", "16g", -0.375, 0.125, 0.3022], ["Mn", "8a", 0.125, 0.125, 0.125], ["V", "8b", 0.125, 0.125, 0.625], ["S", "32h", 0.1026, 0.2829, 0.9265]], "relaxed_in": "r²SCAN+rVV10", "starting_structure": "a calculated one from the Alexandria database"}, "ground_state": {"method": "r²SCAN+rVV10", "program": "dft", "energy_above_hull_meV_per_atom": 16, "magnetic_order": "ferrimagnetic", "kind_of_order_is_decided_in_this_method": false}, "notes_on_the_results": {"notes": ["Every transition is moved up by 1.47 eV, which makes the least direct gap 2.25 eV, as in HSE06. The band gap in HSE06 is 1.92 eV, and without phonons nothing is absorbed between the two.", "The transition across r²SCAN+rVV10's least direct gap, at a point near k = (0.52, 0.1, 0.06), is weak: its Kane energy 2|p|²/m is 0.09 eV, as a mean over polarisations (0.26 along a, 0.00 along b and 0.00 along c). Several states lie at each end, and the Kane energy is summed over those at one end. The first transition at that point whose mean Kane energy is 1 eV or more lies 2.22 eV higher. But absorption is strong just above that gap, so the transition across the least direct gap doesn't describe the edge.", "Some polarisation reaches 1 per μm at 2.25 eV, and at 2.35 eV all of them do, a spread of 0.09 eV. By axis, it is first reached at 2.25 eV along a, 2.35 eV along b and 2.28 eV along c.", "Up to 9 eV, the mean ε₂, smoothed by 0.1 eV, has 6 peaks, of which the lowest in energy and the most prominent are 2.6 at 2.3 eV, 4.1 at 4.6 eV, 4.2 at 5.4 eV and 5.1 at 6.4 eV.", "The mean index doesn't rise from 656 nm to 486, where it is 2.28 and 1.85, so it has no Abbe number.", "Sunlight (AM1.5G) offers 16.5 mA/cm² above the band gap of 1.92 eV, of which a film 500 nm thick on a mirror, with no reflection at its front, absorbs 7.0 by direct transitions. With only the radiative loss of a perfect absorber with that gap, a film's efficiency would be 10.3%. With so indirect a gap a real film also absorbs with a phonon's help, as silicon does, and could be far more efficient. That is as uncertain as the absorption near the edge.", "The shift exceeds the gap that it corrects, so the strength of the absorption near the edge is uncertain. Where that absorption is strong, the index is uncertain too, even at long wavelengths. In a magnet one shift for all transitions is crude, and those within an ion's own shell, which colour many such crystals, are missing.", "The remaining notes are on the crystal's structure and ground state.", "The crystal's relaxation moved far from the starting structure.", "The magnetic order is undecided, since the lowest states are too close to rank with confidence."]}, "run_times": {"this_property": ["HSE06 single point with band energies (16 atoms, 18 k-points, bands at 9 k-points, spin-polarised): 56 s on 16 vCPUs (AMD EPYC).", "r²SCAN+rVV10 single point with independent-particle optics (16 atoms, 96 k-points, 178 bands, k·p interpolation between the k-points, spin-polarised): 84 s on 16 vCPUs (AMD EPYC).", "r²SCAN+rVV10 single point with independent-particle optics (16 atoms, 96 k-points, 1 k-point for the optics, 46 empty bands, spin-polarised): 2.4 min on 16 vCPUs (Intel Xeon).", "Together these used 76 vCPU-minutes."]}}